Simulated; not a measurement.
{"formula": "ZrO2", "space_group": "P2_1/c", "property": "a first look at the mean thermal expansion and, from orthorhombic up, each axis's", "method": {"name": "quasi-harmonic phonons in a learned potential, starting from the crystal as relaxed in r²SCAN", "program": "the learned potential PET-OMAD", "settings": {"potential": "PET-OMAD"}, "run_in": "PET-OMAD", "by_quantity": ["Grüneisen parameter: PET-OMAD, quasi-harmonic to first order, on a structure that the potential relaxed and DFT didn't, at 300 K", "heat capacity: PET-OMAD, quasi-harmonic to first order, at constant pressure, on a structure that the potential relaxed and DFT didn't, at 300 K", "linear thermal expansion: PET-OMAD, quasi-harmonic to first order, on a structure that the potential relaxed and DFT didn't, at 300 K; a mean over directions", "mean linear thermal expansion: PET-OMAD, quasi-harmonic to first order, on a structure that the potential relaxed and DFT didn't; a mean over directions"], "in_general": "The potential, not DFT, relaxes the crystal, whose phonons are calculated with it pulled and pushed. Grüneisen's relation gives the expansion, at the volume of 0 K. A potential's phonons can change erratically with strain. Which axis expands most is often wrong. The potential gives the forces and stresses. Our own scripts relax the crystal and take its compliance and force constants by finite differences, phonopy interpolates those, and the scripts sum over the modes.", "caveats": ["This first-order formula was chosen here over the full quasi-harmonic one because it matched measured expansions better, and this crystal may have been among those compared."]}, "caution": "Some of these results are doubtful; see the notes after them.", "values": {"mean_linear_thermal_expansion_at_300_K_by_a_learned_potential_in_10⁻⁶/K": 4.5, "mean_linear_thermal_expansion_from_300_to_1000_K_by_a_learned_potential_in_10⁻⁶/K": 5.7, "mean_Grüneisen_parameter_at_300_K_by_a_learned_potential": 0.84, "thermal_pressure_coefficient_at_300_K_by_a_learned_potential_in_MPa/K": 2.29, "Reuss_bulk_modulus_at_300_K_by_a_learned_potential_in_GPa": null, "heat_capacity_at_constant_pressure_at_300_K_by_a_learned_potential_in_J/(K·mol_of_atoms)": 19.2, "thermal_expansion_along_a_at_300_K_by_a_learned_potential_in_10⁻⁶/K": null, "thermal_expansion_along_b_at_300_K_by_a_learned_potential_in_10⁻⁶/K": null, "thermal_expansion_along_c_at_300_K_by_a_learned_potential_in_10⁻⁶/K": null}, "structure": {"cell": {"a": 5.154, "b": 5.226, "c": 5.332, "beta": 99.41}, "sites": [["Zr", "4e", 0.2239, 0.0422, 0.2903], ["O", "4e", 0.0503, 0.7428, 0.5224], ["O", "4e", 0.4313, 0.1673, 0.6551]], "relaxed_in": "r²SCAN", "starting_structure": "a measured one from the Crystallography Open Database"}, "notes_on_the_results": {"notes": ["Thermal expansion, quasi-harmonic to first order, in the learned potential PET-OMAD, which learned PBEsol. The potential itself relaxed the crystal, to 11.63 Å³ per atom, and every value here is for that structure, which DFT didn't relax. The phonons are on a dense mesh, with the crystal pulled and pushed a little. This tool gives the axes only where the symmetry is clearly orthorhombic or higher. It leaves out electrons, spins, defects, melting and other changes of phase, and any anharmonicity beyond the modes' shift with strain.", "At 300 K the mean linear coefficient is 4.5 × 10⁻⁶/K. The mean coefficient is 0.7 at 100 K, 3.1 at 200 K, 5.2 at 400 K, 5.6 at 500 K, 6.0 at 700 K, 6.2 at 1000 K and 6.3 at 1300 K, and averages 5.7 from 300 to 1000 K. The modes and the stiffness are kept as at 0 K, so a real crystal's coefficient usually rises further when hot.", "At 300 K the coefficient is the mean Grüneisen parameter, 0.84, times the heat capacity, 2.72 J/(K cm³), over three times the bulk modulus, 170.0 GPa by Reuss's bound, all at the volume that zero-point motion gives at 0 K. The first two multiply to the thermal pressure coefficient, by which the pressure rises at fixed volume: 2.29 MPa/K.", "The lowest third of the modes, at 175 cm⁻¹ on average and with 67% of their kinetic energy on Zr, have a Grüneisen parameter of 0.10, and add 0.2 × 10⁻⁶/K to the mean coefficient. For the middle third (347 cm⁻¹, 71% on O) those are 1.51 and 2.8, and for the highest (563 cm⁻¹, 96% on O) 1.13 and 1.5.", "Modes with a negative Grüneisen parameter, which stiffen as the crystal swells, take 1.3 × 10⁻⁶/K from the mean coefficient, which is 22% of what the rest adds. They lie at 111 cm⁻¹ on average, with 53% of their kinetic energy on O.", "Zero-point motion changes the static crystal's volume by +0.63%, and warming to 300 K by a further +0.17%. The bulk modulus, 161.2 GPa in the static crystal, rises with that, where a crystal's usually falls. So the 172.5 GPa that it comes to when warm isn't counted as a result, and the coefficients, which are divided by it, are less sure. The heat capacity at 300 K is 19.1 J/(K·mol of atoms) at constant volume, and 19.2 at constant pressure."]}, "run_times": {"this_calculation": ["The learned potential PET-OMAD, relaxation (12 atoms): 12 s on 4 vCPUs (AMD EPYC).", "The learned potential PET-OMAD, relaxation, and quasi-harmonic phonons in supercells (12-atom unit cell): 1.8 min on 4 vCPUs (AMD EPYC).", "Together these used 8.1 vCPU-minutes."]}}